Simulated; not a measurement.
{"formula": "SrSnO3", "space_group": "Pnma", "property": "point defect", "of": {"defect": "Mn on Sn's site"}, "method": {"name": "r²SCAN supercell at one k-point, searched from several starting structures in PBEsol, corrected for its size, and set against HSE06's band edges", "program": "VASP 6.6.1, with our DFT code for the band edges and the permittivity, and pydefect 0.10.1 for the correction", "known_error": "Twenty-nine levels of Ti to Cu, nearly all in tetrahedral semiconductors, were 0.2 eV from measured ones on average, but both in gaps of over 3.5 eV were 0.8 too high; formation energies were 0.5 eV off for Schottky and Frenkel pairs, nearly all in halides, and a like calculation of neutral oxygen vacancies was 0.8 eV off."}, "notes": ["Charges from +3 to −3 were calculated, in a supercell of 80 atoms whose images lie 11.4 Å apart. There, at one mean-value k-point, away from Γ, VASP relaxed 34 defect structures with PBEsol, and then, with r²SCAN, the best at each charge that the defect held. A relaxation stops, often at its first step in the second functional, once it is predicted to gain under 4 meV more in the first or 8 meV in the second, and that gain is counted. One that runs out of steps may have up to 50 meV left. The size correction (after Kumagai and Oba) uses a static permittivity of 14.5 to 17.0 by axis.", "Where Mn has a partly filled d or f shell, its levels are less sure, since r²SCAN misplaces such a shell.", "Only the nearest neighbours are listed, so longer bonds may be left out.", "The remaining notes are on the crystal's structure and ground state.", "The gap in r²SCAN is typically 20 to 30% too narrow, by our tests."], "caution": "Some of these results are doubtful; see the notes after them.", "structure": {"cell": {"a": 5.73, "b": 8.087, "c": 5.721}, "sites": [["Sr", "4c", 0.0268, 0.25, 0.4944], ["Sn", "4a", 0, 0, 0], ["O", "4c", 0.4865, 0.25, 0.5673], ["O", "8d", 0.2178, 0.5354, 0.7174]], "relaxed_in": "r²SCAN", "starting_structure": "a measured one from the Crystallography Open Database"}, "values": {"stable_charges": null, "transition_levels": null, "formation_energy_with_fermi_level_at_valence_band_top_eV": null, "formation_energy_with_fermi_level_in_mid_gap_eV": null}, "ground_state": {"method": "r²SCAN", "program": "our DFT code", "energy_above_hull_meV_per_atom": 0, "magnetic_order": "none"}, "notes_on_the_results": {"notes": ["The band edges are HSE06's, by our DFT code, 3.5 eV apart. Aligned by the mean electrostatic potential, HSE06's valence-band top lies 0.82 eV below r²SCAN's, and its conduction-band bottom 0.07 eV above r²SCAN's, whose gap is 2.65 eV with the supercell's settings. These values leave out spin–orbit coupling, which hardly changes the ground state's gap. Unless it is said below, a deep level stays put while those edges move, so its depth changes by that edge's shift.", "The defect's levels aren't settled, since at a charge of −3 a run didn't finish or didn't settle.", "The study goes on without counting those runs of the defect, so none of the numbers below is settled. That leaves no calculated state at a charge of −3, though one there may be stable. It may lie far lower, so any formation energy below may be far too high, and any charge beyond those that were calculated is a guess. As the Fermi level rises through the gap, the defect's charge goes from +2 to +1, then 0, then −1. (+2/+1) lies 0.45 eV above the valence-band top and 3.08 eV below the conduction-band bottom. (+1/0) lies 0.76 eV above the valence-band top and 2.77 eV below the conduction-band bottom. (0/−1) lies 3.00 eV above the valence-band top and 0.53 eV below the conduction-band bottom. But one of the defect's orbitals is on the border between those that move with their band edge and those that don't, which leaves its level (+2/+1) unsettled.", "At a charge of +2, with three unpaired electrons and 62% of the atoms' spin on one Mn, it has 6 O at 1.90 to 1.93 Å, where Sn had 6 O at 2.06 Å. At a charge of +1, with four unpaired electrons and 73% of the atoms' spin on one Mn, it has 6 O at 1.94 Å, where Sn had 6 O at 2.06 Å. At a charge of 0, with three unpaired electrons and 96% of the atoms' spin on one Mn, it has 6 O at 1.95 Å, where Sn had 6 O at 2.06 Å. At a charge of −1, with four unpaired electrons and 94% of the atoms' spin on one Mn, it has 6 O at 1.96 to 2.13 Å, where Sn had 6 O at 2.06 Å.", "Formation energy, not settled: 0.54 eV with the Fermi level in mid-gap (−0.67 eV at the valence-band top and 0.01 eV at the conduction-band bottom), under the conditions of growth that favour the defect most, with chemical potentials, counted from the elements at 0 K, of −1.42 eV for Mn and −0.68 eV for Sn, in equilibrium with solid SrMnO₃ from the Materials Project. Where the energy is below zero, the defect would form until it had moved the Fermi level.", "At a charge of +1 the defect can capture an electron from the conduction-band bottom, which frees 2.77 eV. Its luminescence isn't settled, since its level (+1/0) turns on whether one of its orbitals moves with a band edge, which is in doubt, so these numbers are only for information. The atoms then move, by 1.1 amu^½ Å in mass-weighted distance, and give 0.46 eV to phonons, so the emission peaks at 2.31 eV. Of that relaxation, 0.32 eV is the correction for the cell's size, mostly for the ions' polarisation beyond it. The motion and its forces are only those within the cell. By the forces that set off that motion, the phonons' mean energy is 57 meV, and so the Huang–Rhys factor is 8.2. That makes the band 0.38 eV wide at half its height in the cold, and 0.43 eV at 300 K. The two states' parabolas cross 2.9 eV up, which is the classical barrier to capture without light. Any error in HSE06's gap passes into these energies."]}, "run_times": {"this_property": ["Our DFT code, r²SCAN single point (20 atoms, 36 k-points): 25 s on 4 vCPUs (Intel Xeon Platinum 8259CL).", "Our DFT code, HSE06 single point (20 atoms, 32 k-points): 49 s on 16 vCPUs (AMD EPYC).", "Our DFT code, r²SCAN single point with band energies (20 atoms, 64 k-points, bands at 4 k-points): 11 s on 16 vCPUs (AMD EPYC).", "Our DFT code, r²SCAN DFPT Γ-point phonons, permittivity and Born charges with their ground state (20 atoms, 72 k-points, further k-points of its own for the field's response): 73 s on 16 vCPUs (Intel Xeon).", "pydefect, finite-size charge corrections, 38 runs: 2 to 6 s each on 4 vCPUs, summing to 84 s.", "Its runs, timed or not, include those on the perfect crystal, and any on an element, but not those behind its hull of competing phases."]}}